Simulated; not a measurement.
{"formula": "Mg5IrPt4", "space_group": "P4/mmm", "property": "optical response and colour of a metal", "method": {"name": "r²SCAN", "program": "dft", "known_error": "In our tests on 21 metals, its reflectance near 633 nm missed the measured one by 4 percentage points in the median, but by 19 to 28 in copper, TiN and AuAl₂, and in an earlier test by 38 in VN."}, "notes": ["The spectrum is that of independent particles, without local fields or spin–orbit coupling. The free electrons' damping isn't calculated, but taken as 0.1 eV. The transitions between bands are smeared by 0.1 eV, and their lifetimes, which would smooth peaks and dips, are left out.", "A reflectance is a flat surface's at normal incidence, and the colour is that of its mirror reflection in daylight. They and ε are means over polarisations. The film is free-standing and has that mean ε, and the sunlight is AM1.5G. The sphere is far smaller than the wavelength, and a value for a range is a mean over photon energy.", "The lowest plasmon is taken as the first energy at which ε₁ rises through zero with an ε₂ under 2, or under 5 if that zero is sharp. The strongest peak of energy loss can lie far higher. Over 8 eV ε₁ often grazes zero, so the plasmon can be many eV wide, and another zero could have counted. Its energy hasn't been tested against measurement."], "values": {"unscreened_plasma_energy_of_free_electrons_eV": 5.39, "least_unscreened_plasma_energy_over_polarisations_eV": 5.28, "polarisation_of_plasmon_and_onset": "none, as they are those of the mean ε", "lowest_plasmon_eV": 15.74, "interband_onset_eV": null, "reflectance_percent": {"450 nm": 61, "550 nm": 68, "633 nm": 70, "650 nm": 70}, "permittivity_at_633_nm": {"ε1": -13, "ε2": 17}, "interband_ε2": {"0.5 eV": 97, "0.75 eV": 49, "1 eV": 35, "1.25 eV": 27, "1.5 eV": 23, "2 eV": 16, "3 eV": 8.2, "5 eV": 5.1}, "plasmonic_quality_−ε1/ε2_at_633_nm": 0.78, "colour_CIELAB": {"L*": 86, "a*": 0, "b*": 6, "C*": 6}, "sunlight_absorbed_by_an_opaque_piece_percent": 28, "daylight_through_a_10_nm_film_percent": 29, "width_of_hyperbolic_range_eV": 0.0, "absorption_of_a_small_sphere_in_water_um2_per_um3": {"400 to 700 nm": 21, "700 to 1350 nm": 3.6}, "mean_interband_ε2_from_800_to_2500_nm": 40}, "structure": {"cell": {"a": 3.162, "c": 15.259}, "sites": [["Mg", "1a", 0, 0, 0], ["Mg", "2g", 0, 0, 0.2015], ["Mg", "2g", 0, 0, 0.4038], ["Ir", "1d", 0.5, 0.5, 0.5], ["Pt", "2h", 0.5, 0.5, 0.1004], ["Pt", "2h", 0.5, 0.5, 0.3012]], "relaxed_in": "r²SCAN", "starting_structure": "a calculated one from the Alexandria database"}, "ground_state": {"method": "r²SCAN", "program": "dft", "energy_above_hull_meV_per_atom": 26, "magnetic_order": "none"}, "notes_on_the_results": {"notes": ["The free electrons' plasma energy is 5.39 eV (5.4 across c and 5.3 along c). The mean ε₁ first rises through zero at 6.88 eV, but with an ε₂ of 2.7 that is too damped to count as a plasmon. With such a loss a zero counts only if its width is under a fifth of its energy, and this one's width is 3.48 eV. The lowest zero that is sharp, or has little loss, is the plasmon at 15.74 eV.", "The mean ε₂ of the transitions between bands is already over 1 at 0.3 eV, the lowest energy that is looked at, so no onset is given. A clear window, in which it stays under 1 just above the plasmon, is looked for only where the plasmon lies under 5 eV.", "At 633 nm, depending on the polarisation, it reflects 70% across c and 68% along c, a contrast of 2 points.", "The absorption of a small sphere of it in water has no strong, clear peak between 0.5 and 5 eV, but rises to 88 μm² per μm³ by 5 eV. The sphere's plasmon needs ε₁ near −3.5 and a small ε₂.", "From 6.85 eV to 6.93 eV, ε₁ is negative for one polarisation and positive for another. But to count as hyperbolic it has to be larger in size than ε₂ in both, and no such range is 0.05 eV wide. Within that stretch it comes nearest at 6.90 eV, where ε is 0.07 + 2.7i across c and −0.06 + 2.7i along c."]}, "run_times": {"this_property": ["r²SCAN single point with independent-particle optics (10 atoms, 392 k-points, 146 bands, k·p interpolation between the k-points): 1.9 min on 4 vCPUs (AMD EPYC)."]}}